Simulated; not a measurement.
{"formula": "Ba2FeRuO6", "space_group": "Fm-3m", "property": "infrared spectrum", "method": {"name": "r²SCAN+U (U = 2.5 eV on Fe), from the harmonic vibrations at Γ and the Born charges, with those charges from Berry phases, and with the electronic permittivity in HSE06", "program": "dft", "known_error": "In our tests of r²SCAN on 200 measured infrared and Raman lines of 41 crystals, half of the frequencies were within 1.6% and nine in ten within 7%, soft ones worst, but no intensity was compared with a measurement; none of those tests was on a magnet."}, "notes": ["In our tests HSE06's electronic permittivity was 5% below the measured one in MnO, and 7 to 25% below PBEsol+U's in four oxides.", "By symmetry, the optical modes are A1g + Eg + 2T2g, seen in Raman spectra alone; 4T1u, seen in infrared spectra alone; and T1g + T2u, seen in neither.", "Only a few kinds of bond are examined in naming a mode's motion, so it may also stretch others.", "The magnetic order has less symmetry than the atoms, and the modes are averaged over its domains, so any splitting that it causes is left out.", "The lines are at their harmonic, transverse frequencies. Stability away from Γ wasn't calculated. Intensities are areas, averaged over directions and for a mole of the formula as it's written. A relative one has the largest as 100, and is null where symmetry forbids the line. Only the main shares of the kinetic energy are given.", "The remaining notes are on the crystal's structure and ground state.", "r²SCAN+U can choose the wrong magnetic order, or give one to a crystal that really has none."], "caution": "The crystal's structure or ground state is in some doubt; see the notes after the results.", "structure": {"cell": {"a": 8.026}, "sites": [["Ba", "8c", 0.25, 0.25, 0.25], ["Fe", "4a", 0, 0, 0], ["Ru", "4b", 0.5, 0.5, 0.5], ["O", "24e", 0.2544, 0, 0]], "relaxed_in": "r²SCAN+U (U = 2.5 eV on Fe)", "starting_structure": "a calculated one from the Alexandria database"}, "values": {"infrared_active_lines": 4, "strongest_line_cm-1": 185, "its_intensity_km_per_mol": 10160, "total_intensity_km_per_mol": 16904, "highest_polar_longitudinal_frequency_cm-1": 680, "lines": [{"frequency_cm-1": 130, "symmetry": "T2g", "relative_intensity": null, "raman_active": true, "kinetic_energy": "Ba 100%"}, {"frequency_cm-1": 154, "symmetry": "T1u", "relative_intensity": 0, "raman_active": false, "kinetic_energy": "Ba 47%, Ru 23%, Fe 20%"}, {"frequency_cm-1": 166, "symmetry": "T1g", "relative_intensity": null, "raman_active": false, "kinetic_energy": "O 100%"}, {"frequency_cm-1": 185, "symmetry": "T1u", "relative_intensity": 100, "raman_active": false, "kinetic_energy": "Fe 55%, O 43%", "motion": "stretches Fe–O"}, {"frequency_cm-1": 292, "symmetry": "T2u", "relative_intensity": null, "raman_active": false, "kinetic_energy": "O 100%"}, {"frequency_cm-1": 345, "symmetry": "T1u", "relative_intensity": 22, "raman_active": false, "kinetic_energy": "Ru 52%, O 36%"}, {"frequency_cm-1": 388, "symmetry": "T2g", "relative_intensity": null, "raman_active": true, "kinetic_energy": "O 100%"}, {"frequency_cm-1": 452, "symmetry": "Eg", "relative_intensity": null, "raman_active": true, "kinetic_energy": "O 100%", "motion": "stretches Ru–O and Fe–O"}, {"frequency_cm-1": 495, "symmetry": "T1u", "relative_intensity": 44, "raman_active": false, "kinetic_energy": "O 93%", "motion": "stretches Ru–O"}, {"frequency_cm-1": 711, "symmetry": "A1g", "relative_intensity": null, "raman_active": true, "kinetic_energy": "O 100%", "motion": "stretches Ru–O and Fe–O"}]}, "ground_state": {"method": "r²SCAN+U", "program": "dft", "energy_above_hull_meV_per_atom": 0, "magnetic_order": "antiferromagnetic"}, "notes_on_the_results": {"notes": ["The Born charges, as means over directions and each element's atoms, are 2.75 for Ba, 6.21 for Fe, 6.68 for Ru and −3.07 for O. A line's dipole needn't follow from the mean Born charges, since their principal values run from −5.39 to −1.90 for O. A flat surface's strongest phonon polariton, at which the permittivity is −1, lies at 651 cm⁻¹, and most of its motion is that of lines of higher frequency than the one at 185 cm⁻¹.", "The remaining notes are on the crystal's structure and ground state.", "In its magnetic order, a distortion shifts atoms by up to 0.05 Å, which is averaged out in the structure that is given.", "The crystal has moments on Ru, which has no U, and in our tests on such compounds the gap in r²SCAN+U was typically a third of HSE06's.", "The ground state leaves out spin–orbit coupling, which is strong on Ru, and can change or remove the moments, and with them the order and any gap."]}, "run_times": {"this_property": ["r²SCAN+U finite-difference Γ-point phonons with their ground state (20 atoms, 108 k-points, spin-polarised): 3.7 min on 16 vCPUs (AMD EPYC).", "r²SCAN+U single point with Berry-phase polarisation, 17 runs (20 atoms, 7×7×7 k-mesh, spin-polarised): 17 to 94 s each on 16 vCPUs (AMD EPYC), summing to 17 min.", "HSE06 single point (20 atoms, 32 k-points, spin-polarised): 38 s on 16 vCPUs (AMD EPYC).", "HSE06 DFPT permittivity and Born charges with their ground state (20 atoms, 32 k-points, further k-points of its own for the field's response, spin-polarised): 4.0 min on 32 vCPUs (AMD EPYC).", "Together these used 7.7 vCPU-hours."]}}